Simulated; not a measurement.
{"series": "dissociative adsorption, as the reaction changes (crystal: InN; face: (0001)-2×2 with metal adatoms; cover of the other sites: none; at an adatom and the nearest rest atom (bare In and bare In))", "what_changes": "the reaction", "about": "These values are gathered from the members' own records, and the series may have further members that aren't given here. A pair of members is compared in the methods that have both. The methods disagree on it if two put it in opposite orders, each by more than any stated margin, and it's otherwise too close to tell if one is within that margin. Signs are counted likewise. A percentage is null where the mean size is within the margin. Agreement between methods doesn't show that they're right.", "quantities": [{"quantity": "the barrier from the lowest earlier minimum on the surface to the saddle, in eV"}, {"quantity": "the largest rise on the whole way from the reactants to the products, any desorption included, in eV"}, {"quantity": "the saddle's energy from the gas, in eV"}, {"quantity": "the adsorption energy, in eV", "methods_and_checks": ["Plane-wave PAW DFT on slabs in the DFT code, with no zero-point terms. A learned potential proposed the structures, r²SCAN+rVV10 converged them, and any other method is a single point on those. This sort of step missed our check against measurements. Against 3 measured activation energies of hydrides' and HCl's sticking on Si(001) and Ge(001), with zero-point terms added and the lowest of our mechanisms for each, r²SCAN+rVV10 was off by 0.33 eV on average (98% of their mean size), and too low in each. On the same structures the error was 0.26 eV (77%) in HSE06-D3(BJ), 0.21 eV (62%) in rev-vdW-DF2, 0.19 eV (57%) in RPBE. An apparent activation energy of sticking is only a rough measure of the saddle's energy from the gas. RPBE has no dispersion term, so can put a state that dispersion binds, as it does a large adsorbed molecule, far too high. The methods' agreement is therefore also counted without it."], "members": [{"member": "Al(CH₃)₃(g) → Al(CH₃)₂* + CH₃*", "r²SCAN+rVV10": -1.29, "HSE06-D3(BJ)": -1.52, "rev-vdW-DF2": -0.91, "RPBE": -0.07}, {"member": "AlCl₃(g) → AlCl₂* + Cl*", "note": "Its own record lists a doubt. One of its states has partly filled levels, and so no true spin state. In its adsorbed state the surface is already a radical, so the gas has begun to react. The program warned of one of its states in HSE06-D3(BJ).", "r²SCAN+rVV10": -2.63, "HSE06-D3(BJ)": -2.93, "rev-vdW-DF2": -2.25, "RPBE": -1.33}, {"member": "B(C₂H₅)₃(g) → B(C₂H₅)₂* + C₂H₅*", "note": "Its own record lists a doubt. One of its states has partly filled levels, and so no true spin state. In its lowest product a bond of the surface's own has opened. Its reaction energy is for the product in which B(C₂H₅)₂ goes to the In rest atom and C₂H₅ to the In adatom, and its other values are for a path on which B(C₂H₅)₂ goes to the In adatom and C₂H₅ to the In rest atom.", "r²SCAN+rVV10": -0.76, "HSE06-D3(BJ)": -0.9, "rev-vdW-DF2": -0.56, "RPBE": 0.47}, {"member": "CH₄(g) → CH₃* + H*", "note": "Its own record lists a doubt. One of its states has partly filled levels, and so no true spin state.", "r²SCAN+rVV10": -0.32, "HSE06-D3(BJ)": -0.36, "rev-vdW-DF2": -0.2, "RPBE": 0.17}, {"member": "C₃H₈(g) → CH(CH₃)₂* + H*", "note": "Its own record lists a doubt. One of its states has partly filled levels, and so no true spin state.", "r²SCAN+rVV10": -0.44, "HSE06-D3(BJ)": -0.54, "rev-vdW-DF2": -0.33, "RPBE": 0.24}, {"member": "Ga(C₂H₅)₃(g) → Ga(C₂H₅)₂* + C₂H₅*", "note": "Its own record lists a doubt. In its lowest product a bond of the surface's own has opened. In its lowest product a fragment is also bonded to a further atom of the surface, and other members may have missed such a form. Its reaction energy is for the product in which Ga(C₂H₅)₂ goes to the In rest atom and C₂H₅ to the In adatom, and its other values are for a path on which Ga(C₂H₅)₂ goes to the In adatom and C₂H₅ to the In rest atom.", "r²SCAN+rVV10": -1.48, "HSE06-D3(BJ)": -1.67, "rev-vdW-DF2": -1.08, "RPBE": 0.25}, {"member": "GeH₄(g) → GeH₃* + H*", "note": "Its own record lists a doubt. One of its states has partly filled levels, and so no true spin state.", "r²SCAN+rVV10": -0.44, "HSE06-D3(BJ)": -0.56, "rev-vdW-DF2": -0.33, "RPBE": 0.09}, {"member": "HCl(g) → Cl* + H*", "note": "Its own record lists a doubt. In its adsorbed state a bond of the surface's own has already changed. One of its states has partly filled levels, and so no true spin state. In its lowest product a fragment is also bonded to a further atom of the surface, and other members may have missed such a form. Its reaction energy is for the product in which Cl goes to the In rest atom and H to the In adatom, and its other values are for a path on which Cl goes to the In adatom and H to the In rest atom. The program warned of one of its states in HSE06-D3(BJ).", "r²SCAN+rVV10": -0.14, "HSE06-D3(BJ)": -0.12, "rev-vdW-DF2": -0.23, "RPBE": 0.0}, {"member": "H₂(g) → H* + H*", "note": "Its own record lists a doubt. One of its states has partly filled levels, and so no true spin state.", "r²SCAN+rVV10": -0.13, "HSE06-D3(BJ)": -0.16, "rev-vdW-DF2": -0.07, "RPBE": 0.08}, {"member": "H₂O(g) → OH* + H*", "r²SCAN+rVV10": -1.05, "HSE06-D3(BJ)": -1.02, "rev-vdW-DF2": -0.83, "RPBE": -0.45}, {"member": "NH₂N(CH₃)₂(g) → NH₂* + N(CH₃)₂*", "note": "Its own record lists a doubt. In its adsorbed state a bond of the surface's own has already changed. One of its states has partly filled levels, and so no true spin state.", "r²SCAN+rVV10": -1.58, "HSE06-D3(BJ)": -1.62, "rev-vdW-DF2": -1.34, "RPBE": -0.46}, {"member": "NH₃(g) → NH₂* + H*", "note": "Its own record lists a doubt. One of its states has partly filled levels, and so no true spin state.", "r²SCAN+rVV10": -1.42, "HSE06-D3(BJ)": -1.47, "rev-vdW-DF2": -1.17, "RPBE": -0.71}, {"member": "N₂H₄(g) → NH₂* + NH₂*", "note": "Its own record lists a doubt. In its adsorbed state a bond of the surface's own has already changed. In its lowest product a bond of the surface's own has opened. In its lowest product a fragment is also bonded to a further atom of the surface, and other members may have missed such a form. The program warned of one of its states in HSE06-D3(BJ).", "r²SCAN+rVV10": -1.92, "HSE06-D3(BJ)": -2.02, "rev-vdW-DF2": -1.92, "RPBE": -1.35}, {"member": "N₂H₄(g) → N₂H₃* + H*", "note": "Its own record lists a doubt. In its adsorbed state a bond of the surface's own has already changed. One of its states has partly filled levels, and so no true spin state. In its lowest product a bond of the surface's own has opened. In its lowest product a fragment is also bonded to a further atom of the surface, and other members may have missed such a form. The program warned of one of its states in HSE06-D3(BJ).", "r²SCAN+rVV10": -1.67, "HSE06-D3(BJ)": -1.67, "rev-vdW-DF2": -1.51, "RPBE": -0.86}, {"member": "PH₃(g) → PH₂* + H*", "note": "Its own record lists a doubt. One of its states has partly filled levels, and so no true spin state. In its lowest product a bond of the surface's own has opened. In its lowest product a fragment is also bonded to a further atom of the surface, and other members may have missed such a form. Its reaction energy is for the product in which PH₂ goes to the In adatom and H to the In rest atom, and its other values are for a path on which PH₂ goes to the In rest atom and H to the In adatom.", "r²SCAN+rVV10": -1.02, "HSE06-D3(BJ)": -1.17, "rev-vdW-DF2": -0.79, "RPBE": -0.28}, {"member": "SiH₂Cl₂(g) → SiH₂Cl* + Cl*", "note": "Its own record lists a doubt. One of its states has partly filled levels, and so no true spin state.", "r²SCAN+rVV10": -0.59, "HSE06-D3(BJ)": -0.78, "rev-vdW-DF2": -0.46, "RPBE": 0.25}, {"member": "SiH₄(g) → SiH₃* + H*", "note": "Its own record lists a doubt. In its lowest product a fragment is also bonded to a further atom of the surface, and other members may have missed such a form. One of its states has partly filled levels, and so no true spin state. Its reaction energy is for the product in which SiH₃ goes to the In rest atom and H to the In adatom, and its other values are for a path on which SiH₃ goes to the In adatom and H to the In rest atom.", "r²SCAN+rVV10": -0.42, "HSE06-D3(BJ)": -0.55, "rev-vdW-DF2": -0.32, "RPBE": 0.13}, {"member": "Si₂H₆(g) → SiH₃* + SiH₃*", "note": "Its own record lists a doubt. One of its states has partly filled levels, and so no true spin state.", "r²SCAN+rVV10": -0.64, "HSE06-D3(BJ)": -0.82, "rev-vdW-DF2": -0.49, "RPBE": 0.12}, {"member": "Zn(C₂H₅)₂(g) → ZnC₂H₅* + C₂H₅*", "note": "Its own record lists a doubt. One of its states has partly filled levels, and so no true spin state. In its adsorbed state the surface is already a radical, so the gas has begun to react.", "r²SCAN+rVV10": -1.16, "HSE06-D3(BJ)": -1.34, "rev-vdW-DF2": -0.87, "RPBE": 0.19}], "agreement": {"margin": 0.03, "all methods but RPBE": {"on_each_member's_sign": {"agree": 19, "disagree": 0}, "on_each_pair's_order": {"agree": 160, "disagree": 5, "too_close_to_tell": 6}}, "all methods": {"on_each_member's_sign": {"agree": 8, "disagree": 10, "too_close_to_tell": 1}, "on_each_pair's_order": {"agree": 109, "disagree": 48, "too_close_to_tell": 14}}, "HSE06-D3(BJ) against r²SCAN+rVV10": {"on_each_member's_sign": {"agree": 19, "disagree": 0}, "on_each_pair's_order": {"agree": 163, "disagree": 2, "too_close_to_tell": 6}, "mean_difference": -0.112, "mean_absolute_difference_as_percent_of_the_mean_size": 11.6, "mean_absolute_difference_in_changes_between_members_as_percent_of_their_mean_size": 13.6}, "rev-vdW-DF2 against r²SCAN+rVV10": {"on_each_member's_sign": {"agree": 19, "disagree": 0}, "on_each_pair's_order": {"agree": 163, "disagree": 1, "too_close_to_tell": 7}, "mean_difference": 0.181, "mean_absolute_difference_as_percent_of_the_mean_size": 19.0, "mean_absolute_difference_in_changes_between_members_as_percent_of_their_mean_size": 19.2}, "RPBE against r²SCAN+rVV10": {"on_each_member's_sign": {"agree": 8, "disagree": 10, "too_close_to_tell": 1}, "on_each_pair's_order": {"agree": 113, "disagree": 44, "too_close_to_tell": 14}, "mean_difference": 0.82, "mean_absolute_difference_as_percent_of_the_mean_size": 81.6, "mean_absolute_difference_in_changes_between_members_as_percent_of_their_mean_size": 60.7}}}, {"quantity": "the reaction energy, in eV"}]}